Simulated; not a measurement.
{"formula": "Ba2YNi3O7", "space_group": "Pmmm", "property": "magnetic ground state among collinear orders", "method": {"name": "r²SCAN+U (U = 2.4 eV on Ni)", "program": "dft", "known_error": "On oxides and halides with a U in our tests, it told rightly whether a magnet has a net moment or is an antiferromagnet in 158 of 184, missed measured ordered moments by 0.3 μB on average, and gave an order to 10 of 11 that really have none. Its competing phases and elements may have used any of our builds. Put on one zero, their energies agreed within 0.13 meV per atom in nine of ten, but about one magnetic run in fifty ended in another state."}, "notes": ["The moments are spins alone, and a site's is that within a sphere whose radius is about 0.4 of its atom's shortest bond.", "A label such as Ni1 counts that element's sites, in the structure's order."], "caution": "Some of these results are doubtful; see the notes after them.", "values": {"magnetic_order": "antiferromagnetic", "kind_of_order_is_decided_in_this_method": false, "net_moment_μB_per_formula_unit": 0.0, "site_moments_μB": {"Ni1": [1.33, -1.33], "Ni2": [1.54, -1.54], "O1": [0.06, -0.06], "O4": [0.1, -0.1]}, "list_of_orders": [{"order": "the ground state's order (spins opposed in all of the Ni2–Ni2 pairs at 3.59 Å, none of the Ni1–Ni1 pairs at 3.85 Å, none of the Ni2–Ni2 pairs at 3.85 Å, none of the Ni1–Ni2 pairs at 3.88 Å and none of the Ni1–Ni1 pairs at 3.96 Å)", "energy_meV_per_magnetic_atom": -8.1}, {"order": "spins opposed in all of the Ni2–Ni2 pairs at 3.59 Å, none of the Ni1–Ni1 pairs at 3.85 Å, none of the Ni2–Ni2 pairs at 3.85 Å, half of the Ni1–Ni2 pairs at 3.88 Å and none of the Ni1–Ni1 pairs at 3.96 Å", "energy_meV_per_magnetic_atom": -7.9}, {"order": "spins opposed in all of the Ni2–Ni2 pairs at 3.59 Å, none of the Ni1–Ni1 pairs at 3.85 Å, none of the Ni2–Ni2 pairs at 3.85 Å, all of the Ni1–Ni2 pairs at 3.88 Å and none of the Ni1–Ni1 pairs at 3.96 Å", "energy_meV_per_magnetic_atom": -0.6}, {"order": "parallel spins", "energy_meV_per_magnetic_atom": 0}, {"order": "spins opposed in none of the Ni2–Ni2 pairs at 3.59 Å, all of the Ni1–Ni1 pairs at 3.85 Å, all of the Ni2–Ni2 pairs at 3.85 Å, all of the Ni1–Ni2 pairs at 3.88 Å and all of the Ni1–Ni1 pairs at 3.96 Å", "energy_meV_per_magnetic_atom": 123}]}, "structure": {"cell": {"a": 3.858, "b": 3.955, "c": 11.316}, "sites": [["Ba", "2q", 0, 0, 0.3175], ["Y", "1a", 0, 0, 0], ["Ni", "1h", 0.5, 0.5, 0.5], ["Ni", "2t", 0.5, 0.5, 0.1575], ["O", "1d", 0.5, 0, 0.5], ["O", "2r", 0, 0.5, 0.1247], ["O", "2s", 0.5, 0, 0.1252], ["O", "2t", 0.5, 0.5, 0.3375]], "relaxed_in": "r²SCAN+U (U = 2.4 eV on Ni)", "starting_structure": "a calculated one from the Materials Project"}, "ground_state": {"method": "r²SCAN+U", "program": "dft", "energy_above_hull_meV_per_atom": 56}, "notes_on_the_results": {"notes": ["By their coarse meshes of k-points, the list's energies can be several meV off.", "The magnetic order is undecided, since the lowest states are too close to rank with confidence. One of them has a net moment of 1.5 μB per formula unit, and the values are for another. Spins are opposed in all of the Ni2–Ni2 pairs at 3.56 Å and in none of the Ni1–Ni1 pairs at 3.86 Å. The spins form (001) layers 3.6 to 3.9 Å apart, three up and three down. The pairs that O bridges at over 140° are Ni–O–Ni at 3.86 to 3.95 Å (158 to 180°), all parallel.", "This is the lowest state found from 18 collinear starts. The list's distances and energies, per Ni, are from rougher runs with fewer k-points, on the structure relaxed from parallel spins. With the two compared states relaxed and with the full k-points, this state lies 8.7 meV per Ni below parallel spins. The list leaves out further states, from +7.7 up.", "The electrons with a U may settle in several states, and this is the lowest that a search found in this cell.", "The crystal comes out as a metal with its U, which suits insulators: a U favours moments, and an order of charges or orbitals that would open a gap can be missed."]}}